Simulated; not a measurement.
{"formula": "PaUO4", "space_group": "I4_1/amd", "property": "electric field gradients and quadrupole couplings", "method": {"name": "r²SCAN+U (U = 1 eV on uranium)", "program": "dft", "known_error": "In our tests on 74 crystals, none a known magnet or with a U, 83 quadrupole couplings lay typically 10% from the measured ones, but small ones can be far off, and in four salts with nearly degenerate d orbitals Fe's Mössbauer splittings were mostly 1.6 to 3 times too large."}, "notes": ["The gradients are for atoms at rest. Vzz is the tensor's principal value of largest size. A coupling is the size of eQVzz/h, for the isotope's tabulated quadrupole moment Q (Stone, IAEA, INDC(NDS)-0833, 2021).", "Spin–orbit coupling is left out, which can move the gradients at and beside Pa and U. In our tests it moved some heavy elements' by next to nothing, and Bi's in Bi₂Se₃ by over half.", "The gradients are those of the magnetic state, whose order, uneven filling of the orbitals or slight distortion can give a site a gradient or an asymmetry that the structure's symmetry forbids. Where it makes a site's atoms differ, the largest is given. An NQR line leaves out the hyperfine field of that order, which would split it.", "The remaining notes are on the crystal's structure and ground state.", "Few compounds of Pa have been made, so a missing competing phase is likelier than usual.", "A partly filled 5f shell has several states in r²SCAN, and a calculation can end in one that is up to 0.1 eV per atom above the lowest, with another gap and another ranking of the magnetic orders.", "The ground state's moments on protactinium and uranium are the spins alone, without the orbital moments that spin–orbit coupling brings. The real moments on protactinium and uranium, and their order, may be quite different, or they may vanish.", "r²SCAN puts the filled 5f levels of protactinium too high and the empty ones too low, so the real gap may be much wider than r²SCAN's, as it was by 1.5 to 2 eV in our tests of three dioxides.", "With spin–orbit coupling a gap in r²SCAN+U is usually too narrow, so it needn't be nearer the real one than the gap without.", "r²SCAN+U can choose the wrong magnetic order, or give one to a crystal that really has none."], "caution": "Some of these results are doubtful; see the notes after them.", "structure": {"origin_choice": 2, "cell": {"a": 5.485, "c": 10.937}, "sites": [["Pa", "4a", 0, 0.75, 0.125], ["U", "4b", 0, 0.25, 0.375], ["O", "16f", 0.2368, 0, 0]], "relaxed_in": "r²SCAN+U (U = 1 eV on uranium)", "starting_structure": "a calculated one from the Alexandria database"}, "values": {"sites": {"Pa": {"Vzz_1e21_V_per_m2": null}, "U": {"Vzz_1e21_V_per_m2": null}, "O": {"Vzz_1e21_V_per_m2": 0.68, "asymmetry": 0.92, "Vzz_axis": "at 33° to its shortest bond (to Pa)", "isotope": "17O", "quadrupole_coupling_size_MHz": 0.419, "highest_NQR_line_MHz": 0.112}}}, "ground_state": {"method": "r²SCAN+U", "program": "dft", "energy_above_hull_meV_per_atom": 0, "magnetic_order": "ferromagnetic"}, "notes_on_the_results": {"notes": ["In 10²¹ V/m², Vzz comes out as −6.46 (asymmetry 0.54) at Pa and +12.1 (asymmetry 0.58) at U. That isn't given as a value, since the f shell may be partly filled, and this calculation can't be relied on for which of its orbitals are filled.", "By Löwdin's projections, O's p orbital along the axis of Vzz holds 1.59 electrons, and the two across it 1.61 each on average. These counts move charge from anions to cations, so they compare only between sites with like neighbours, and to about 0.03 electron. In our tests an imbalance of under 0.2 electron followed the gradient poorly.", "Where the asymmetry is near 1, Vzz's sign and axis say little.", "The remaining notes are on the crystal's structure and ground state.", "An order of the f orbitals shifts atoms by up to 0.03 Å, which is averaged out in the structure that is given.", "The electrons with a U may settle in several states, and this is the lowest that a search found in this cell."]}, "run_times": {"this_property": ["r²SCAN+U single point with electric field gradients (12 atoms, 768 k-points, spin-polarised): 49 s on 16 vCPUs (AMD EPYC).", "r²SCAN+U single point (12 atoms, 768 k-points, spin-polarised): 59 s on 16 vCPUs (AMD EPYC).", "Together these used 29 vCPU-minutes."]}}